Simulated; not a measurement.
{"formula": "Y3Fe5O12", "space_group": "Ia-3d", "property": "magnetocrystalline anisotropy and orbital moments", "method": {"name": "r²SCAN with spin–orbit coupling, by second variation with a local stand-in for r²SCAN's exchange–correlation kernel in the spins' response", "program": "dft", "known_error": "We haven't tested its orbital moments against measurements."}, "notes": ["In the calculated order, spins are opposed in all of the Fe1–Fe2 pairs at 3.46 Å and in none of the Fe2–Fe2 pairs at 3.79 Å. An element's sites are numbered as they come in the structure. The real crystal's pattern can be another.", "The crystal and its order are cubic, so to second order in the coupling no direction is favoured. The fourth-order constant that is left isn't calculated.", "Orbital moments are means over a site's atoms, within atomic spheres, in second variation, and positive where parallel to the atom's spin.", "The finest k-mesh has 27 points, with 492 empty bands and a smearing of 0.05 eV.", "The remaining notes are on the crystal's structure and ground state.", "In our tests on oxides, the gap in r²SCAN with a U missed measured ones by 0.5 eV on average, and was about as often too wide as too narrow.", "r²SCAN+U can choose the wrong magnetic order, or give one to a crystal that really has none."], "values": {"anisotropy_constant_MJ_per_m3": null, "spin_magnetisation_T": 0.24, "orbital_moments_μB": {"spins along a": {"Fe1": 0.013, "Fe2": 0.012}}}, "measured": ["Measured: saturation magnetisation 0.175 T (garnet, 293 K).", "Measured: saturation magnetisation 0.175 T (garnet, 300 K)."], "structure": {"cell": {"a": 12.393}, "sites": [["Y", "24c", 0.125, 0, 0.25], ["Fe", "16a", 0, 0, 0], ["Fe", "24d", 0.375, 0, 0.25], ["O", "96h", 0.0268, 0.0569, 0.6507]], "relaxed_in": "r²SCAN+U (U = 2.5 eV on Fe)", "starting_structure": "a measured one from the Crystallography Open Database"}, "ground_state": {"method": "r²SCAN+U", "program": "dft", "energy_above_hull_meV_per_atom": 0, "magnetic_order": "ferrimagnetic"}, "notes_on_the_results": {"notes": ["Spin–orbit coupling is added to the collinear state by second variation. In r²SCAN the spin moments within atomic spheres are Fe1 −3.84, Fe2 3.58, O 0.08 μB. This calculation leaves out the U, so its moments and gap differ from the ground state's. Without spin–orbit coupling, and on a rough k-mesh, the gap is about 1.5 eV."]}, "run_times": {"this_property": ["r²SCAN single point with force-theorem magnetic anisotropy (80 atoms, 3×3×3 k-mesh, spin-polarised): 3.8 min on 16 vCPUs (AMD EPYC)."]}}